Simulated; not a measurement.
{"formula": "NaBi(CO3)2", "space_group": "C2/c", "property": "Bader charges", "method": {"name": "r²SCAN, with Bader's analysis of the density", "program": "our DFT code", "known_error": "In our tests on over 100 crystals, our DFT code's and VASP's mean charges of an element differed by 0.01 e in the median, and by about 0.3 e at most, in perchlorates, where our DFT code's match a calculation with all the electrons."}, "notes": ["A Bader charge is not an oxidation state: in a salt it's usually smaller, and in an alloy it also counts how the atoms share the space.", "Our own script averages the atoms' charges, and gives any maximum of the density on a bond between two like atoms of a non-metal or metalloid to those atoms.", "The values leave out spin–orbit coupling.", "The remaining notes are on the crystal's structure and ground state.", "With spin–orbit coupling a gap in r²SCAN is usually too narrow, so it needn't be nearer the real one than the gap without."], "caution": "The crystal's structure or ground state is in some doubt; see the notes after the results.", "values": {"mean_charges_e": {"Na": 0.91, "Bi": 2.09, "C": 2.35, "O": -1.28}, "mean_basin_volumes_Å3": {"Na": 8.9, "Bi": 17.8, "C": 3.1, "O": 15.2}}, "structure": {"cell": {"a": 8.91, "b": 9.241, "c": 6.335, "beta": 108.29}, "sites": [["Na", "4e", 0, 0.0962, 0.25], ["Bi", "4e", 0, 0.6544, 0.25], ["C", "8f", 0.236, 0.381, 0.1946], ["O", "8f", 0.1258, 0.1467, 0.6667], ["O", "8f", 0.1387, 0.2763, 0.116], ["O", "8f", 0.1998, 0.4894, 0.6287]], "relaxed_in": "r²SCAN", "starting_structure": "a calculated one from the Alexandria database"}, "ground_state": {"method": "r²SCAN", "program": "our DFT code", "energy_above_hull_meV_per_atom": 21, "magnetic_order": "none"}, "notes_on_the_results": {"notes": ["The remaining notes are on the crystal's structure and ground state.", "The crystal's relaxation moved far from the starting structure.", "The crystal lies 21 meV per atom above another structure of this formula, one from our own calculations in space group P2_1.", "Without spin–orbit coupling, a wide gap in r²SCAN of an oxide of Bi is typically within about 10% of the measured edge of absorption."]}, "run_times": {"this_property": ["Our DFT code, r²SCAN single point with Bader charges (20 atoms, 160 k-points): 9 s on 16 vCPUs (Intel Xeon)."]}}